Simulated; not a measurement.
{"formula": "La8RuRhIr2", "space_group": "P2/m", "property": "Mössbauer parameters", "of": {"nucleus": "193Ir"}, "method": {"name": "r²SCAN", "program": "dft", "known_error": "These runs use's own PAW data, which differ from the ground state's."}, "notes": ["Spin–orbit coupling is left out, which can move the gradients at and beside Ir. In our tests it moved some heavy elements' by next to nothing, and Bi's in Bi₂Se₃ by over half."], "structure": {"cell": {"a": 6.763, "b": 8.604, "c": 6.815, "beta": 89.96}, "sites": [["La", "2m", 0.2795, 0, 0.3261], ["La", "2n", 0.2829, 0.5, 0.3292], ["La", "4o", 0.2165, 0.2461, 0.8285], ["Ru", "1a", 0, 0, 0], ["Rh", "1b", 0, 0.5, 0], ["Ir", "2l", 0.5, 0.2503, 0.5]], "relaxed_in": "r²SCAN", "starting_structure": "a calculated one from the Alexandria database"}, "values": {"sites": {"Ir": {"isomer_shift_mm_per_s": 3.68, "quadrupole_splitting_mm_per_s": 2.04, "Vzz_1e21_V_per_m2": 12.2, "asymmetry": 0.72, "Vzz_axis": "along b"}}}, "ground_state": {"method": "r²SCAN", "program": "dft", "energy_above_hull_meV_per_atom": 15, "magnetic_order": "none"}, "notes_on_the_results": {"notes": ["The parameters are for atoms at rest. Velocities are for the γ ray of 73 keV. The splitting has the sign of eQVzz, for the ground level's tabulated quadrupole moment Q of +751 mb (Stone, IAEA, INDC(NDS)-0833, 2021).", "By Löwdin's projections in the DFT code, Ir's d orbitals hold 8.11 electrons, and dxy + dx²−y² − (dxz + dyz)/2 − dz² is −0.01, with z along the axis of Vzz. These counts move charge from anions to cations, so they compare only between sites with like neighbours, and to about 0.03 electron. A positive imbalance makes Vzz more positive, but uneven p orbitals, which aren't counted, often outweigh it.", "The isomer shift is against Ir metal, from the density at the nucleus by a straight line that is fitted to the measured shifts of 7 sites. So few sites make the known error itself unsure, and five of them are complex ions, which we calculated in salts of our own choice."]}, "run_times": {"this_property": ["r²SCAN single point with electric field gradients (12 atoms, 490 k-points): 3.1 min on 4 vCPUs (Intel Xeon).", "r²SCAN single point with electric field gradients on a coarser k-mesh as a check (12 atoms, 216 k-points): 61 s on 4 vCPUs (Intel Xeon).", "r²SCAN single point (12 atoms, 216 k-points): 30 s on 16 vCPUs (AMD EPYC).", "Together these used 24 vCPU-minutes."]}}